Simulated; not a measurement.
{"formula": "Gd2CoSn4", "space_group": "Amm2", "property": "plasma frequency and Fermi velocity", "method": {"name": "r²SCAN", "program": "The DFT code and BoltzTraP2 26.3.1", "known_error": "In our tests on 28 metals, its plasma frequencies missed the measured ones by 13% in the median and were mostly too high, most of all in the magnets Fe and FeSn, at 1.7 and 2.6 times the measured."}, "notes": ["BoltzTraP2 interpolated the bands from 468 irreducible k-points. The sums over the Fermi surface are at 300 K, without spin–orbit coupling. The plasma frequency is Drude's, unscreened. All electrons are taken to have one mean free path λ, which isn't calculated. Correlations that make electrons heavier are left out.", "These are the figures of the magnetic order that is given, and can change much with that order.", "The remaining notes are on the crystal's structure and ground state.", "r²SCAN puts the magnetic metals Cr, Fe and Co too low in energy beside many of their compounds, so one that has been made can seem unstable, most of all where that element is among its competing phases.", "r²SCAN can give a metal moments that are too large, or that the real one lacks, and can choose the wrong order."], "caution": "The crystal's structure or ground state is in some doubt; see the notes after the results.", "structure": {"cell": {"a": 4.45, "b": 4.459, "c": 17.035}, "sites": [["Gd", "2a", 0, 0, 0], ["Gd", "2b", 0.5, 0, 0.209], ["Co", "2a", 0, 0, 0.7959], ["Sn", "2a", 0, 0, 0.363], ["Sn", "2a", 0, 0, 0.6516], ["Sn", "2b", 0.5, 0, 0.5389], ["Sn", "2b", 0.5, 0, 0.8616]], "relaxed_in": "r²SCAN", "starting_structure": "a calculated one, made by putting other elements into a structure from the Materials Project or the Crystallography Open Database and relaxing it with the learned potential PET-OMat"}, "values": {"plasma_frequency_eV": 2.43, "rms_fermi_velocity_1e5_m_per_s": 3.59, "resistivity_times_mean_free_path_1e-16_ohm_m2": 31.4, "lowest_plasma_frequency_eV": 1.77, "highest_plasma_frequency_eV": 3.33, "resistivity_times_mean_free_path_along_best_axis_1e-16_ohm_m2": 17.0, "resistivity_times_mean_free_path_along_worst_axis_1e-16_ohm_m2": 56.0}, "ground_state": {"method": "r²SCAN", "program": "dft", "energy_above_hull_meV_per_atom": 35, "magnetic_order": "antiferromagnetic", "kind_of_order_is_decided_in_this_method": false}, "notes_on_the_results": {"notes": ["The plasma frequency is 3.33 eV along a, 1.86 along b and 1.77 along c, with a root mean square of 2.43. On their own k-mesh, these sums have 0.42 states per eV and atom at the Fermi level.", "The resistivity times λ is 17.0 × 10⁻¹⁶ Ω m² along a, 53.5 along b and 56.0 along c, with a harmonic mean of 31.4.", "The remaining notes are on the crystal's structure and ground state.", "The magnetic order is undecided, since the lowest states are too close to rank with confidence.", "In its magnetic order, a distortion shifts atoms by up to 0.02 Å, which is averaged out in the structure that is given."]}, "run_times": {"this_property": ["r²SCAN single point with band energies, 5 runs (14 atoms, 288 k-points, spin-polarised): from 94 s (bands at 468 k-points) to 6.7 min (bands at 320 k-points) on 16 vCPUs, summing to 20 min.", "BoltzTraP2, band interpolation and Boltzmann transport, 3 runs (14 atoms, 14 bands): from 3 s (77 irreducible k-points) to 4 s (468 irreducible k-points) on 4 vCPUs (AMD EPYC), summing to 10 s.", "Together these used 5.3 vCPU-hours."]}}